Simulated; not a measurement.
{"formula": "DyH3", "space_group": "P-3c1", "property": "electronic permittivity and Born charges", "method": {"name": "HSE06 perturbation theory, with the ions held, on the structure from r²SCAN", "program": "our DFT code", "known_error": "In our tests of HSE06 on 19 crystals without moments, the electronic permittivity was typically 2% from the measured one, and at worst 35% too low, but no tested crystal had 4f in the core."}, "notes": ["HSE06, or a U, can also open a gap in a crystal that is really a metal, and an insulator's response then doesn't apply to it.", "The structure's stability wasn't tested in HSE06.", "The remaining notes are on the crystal's structure and ground state.", "Dy is calculated as trivalent, with its 4f electrons held in the core, so their moment and levels are left out. Its PAW file is pslibrary's, regenerated with an added f projector that was set by agreement with VASP."], "caution": "Some of these results are doubtful; see the notes after them.", "structure": {"cell": {"a": 6.312, "c": 6.585}, "sites": [["Dy", "6f", 0.3373, 0, 0.25], ["H", "2a", 0, 0, 0.25], ["H", "4d", "1/3", "2/3", 0.1873], ["H", "12g", 0.0313, 0.3523, 0.9089]], "relaxed_in": "r²SCAN", "starting_structure": "a calculated one from the Materials Project"}, "values": {"electronic_permittivity": null, "refractive_index": null, "principal_refractive_indices": null, "birefringence": null, "reflectance_below_the_gap": null, "electronic_polarisability_Å3_per_formula_unit": null, "electronic_permittivity_tensor": null, "born_charges_e": null}, "ground_state": {"method": "r²SCAN", "program": "our DFT code", "energy_above_hull_meV_per_atom": 0, "magnetic_order_without_4f_moments": "none"}, "notes_on_the_results": {"notes": ["The numbers that follow are only as calculated, and are too unsure to count as results. In HSE06 the least direct gap is under our limit of 0.3 eV, below which the response to a field may not be converged.", "Electronic permittivity ε∞, with the ions held: 6.73 in the plane of a and b and 6.36 along c, with a mean of 6.61. Well below the gap and above the vibrations, the mean gives a refractive index of 2.570, and the birefringence is 0.072, with the lower index for a field along c.", "Born charges in e, as means over directions: Dy +3.33 (principal values +2.99, +3.44 and +3.56), H1 −1.04 (principal values −1.32, −1.32 and −0.47), H2 −1.04 (principal values −1.31, −1.31 and −0.50), H3 −1.15 (principal values −1.28, −1.18 and −0.97).", "The crystal has no gap in r²SCAN, and a separate run found one of 0.22 eV in HSE06.", "Where the gap without exact exchange is narrow or closed, as it is here, HSE06's electronic permittivity can be far off.", "The remaining notes are on the crystal's structure and ground state.", "The ground state's bands, in r²SCAN, touch or overlap only slightly, and that functional can close a real gap."]}, "run_times": {"this_property": ["Our DFT code, HSE06 single point (24 atoms, 48 k-points): 45 s on 16 vCPUs (AMD EPYC).", "Our DFT code, HSE06 DFPT permittivity and Born charges with their ground state (24 atoms, 48 k-points, 896-point k-mesh for the field's response in a reduced basis, 1,280-point k-mesh for the sum of the electric susceptibility, 2×2×2 k-mesh for the exact exchange in that response): 14 min on 32 vCPUs (Intel Xeon).", "Together these used 7.5 vCPU-hours."]}}